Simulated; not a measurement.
{"formula": "Li5TlO4", "space_group": "P4_2/nmc", "property": "point defect", "of": {"defect": "C on O's site", "site": ["O", "8g", 0.25, 0.6359, 0.0238]}, "method": {"name": "r²SCAN supercell at one k-point, searched from several starting structures in PBEsol, corrected for its size, and set against HSE06's band edges", "program": "VASP 6.6.1, with our DFT code for the band edges and the permittivity, and pydefect 0.10.1 for the correction", "known_error": "Twenty-four acceptors' levels were 0.26 eV from measured ones on average, and mostly too deep; formation energies were 0.5 eV off for Schottky and Frenkel pairs, nearly all in halides, and a like calculation of neutral oxygen vacancies was 0.8 eV off."}, "notes": ["The remaining notes are on the crystal's structure and ground state.", "The gap in r²SCAN is typically 20 to 30% too narrow, by our tests."], "caution": "Some of these results are doubtful; see the notes after them.", "values": {"stable_charges": null, "transition_levels": null, "formation_energy_with_fermi_level_at_valence_band_top_eV": null, "formation_energy_with_fermi_level_in_mid_gap_eV": null}, "structure": {"origin_choice": 2, "cell": {"a": 13.197, "c": 4.707}, "sites": [["Li", "2a", 0.75, 0.25, 0.75], ["Li", "2b", 0.75, 0.25, 0.25], ["Li", "4d", 0.25, 0.25, 0.1543], ["Li", "8f", -0.0113, 0.0113, 0.25], ["Li", "8f", 0.1204, 0.8796, 0.25], ["Li", "16h", 0.11, 0.1413, 0.6849], ["Tl", "8g", 0.25, 0.5231, 0.7113], ["O", "8g", 0.25, 0.1338, 0.9117], ["O", "8g", 0.25, 0.6359, 0.0238], ["O", "16h", 0.0101, 0.1143, 0.9699]], "relaxed_in": "r²SCAN", "starting_structure": "a measured one from the Crystallography Open Database"}, "ground_state": {"method": "r²SCAN", "program": "our DFT code", "energy_above_hull_meV_per_atom": 0, "magnetic_order": "none"}, "notes_on_the_results": {"notes": ["Charges from +4 to −2 were calculated, in a supercell of 160 atoms whose images lie 9.4 Å apart. There, at one mean-value k-point, away from Γ, VASP relaxed 28 defect structures with PBEsol, and then, with r²SCAN, the best at each charge that the defect held. A relaxation stops, often at its first step in the second functional, once it is predicted to gain under 4 meV more in the first or 8 meV in the second, and that gain is counted. One that runs out of steps may have up to 50 meV left. The size correction (after Kumagai and Oba) uses a static permittivity of 9.1 to 12.4 by axis. Of three sites it is on the one that is lowest at a charge of −2, by 1.07 and 1.55 eV in PBEsol. Its other charges were started only there, and on another site its levels may differ.", "The band edges are HSE06's, by our DFT code, 3.3 eV apart. Aligned by the mean electrostatic potential, HSE06's valence-band top lies 0.77 eV below r²SCAN's, and its conduction-band bottom 0.30 eV above r²SCAN's, whose gap is 2.24 eV with the supercell's settings. These values leave out spin–orbit coupling, which hardly changes the ground state's gap. Unless it is said below, a deep level stays put while those edges move, so its depth changes by that edge's shift.", "The defect's levels aren't settled, since at a charge of +4 a run didn't finish or didn't settle.", "The study goes on without counting those runs of the defect, so none of the numbers below is settled. As the Fermi level rises through the gap, the defect's charge goes from +4 to +2, then +1, then 0. (+4/+2) lies 1.11 eV above the valence-band top and 2.20 eV below the conduction-band bottom. It takes more than one electron at once, but there the charge +3 lies 0.07 eV higher, so near that a negative U isn't shown. (+2/+1) lies 2.30 eV above the valence-band top and 1.00 eV below the conduction-band bottom. (+1/0) lies 3.11 eV above the valence-band top and 0.19 eV below the conduction-band bottom.", "At a charge of 0, it has 1 O at 1.23 Å and 1 Li at 2.11 Å, where O had 4 Li at 1.84 to 2.02 Å and 1 Tl at 2.09 Å (of which 3 Li are now 2.29 to 2.85 Å away and 1 Tl is now 2.30 Å away), and lies 0.4 Å off the site, and one O atom has moved 2.1 Å towards the defect's site. At a charge of +1, with one unpaired electron and 81% of the atoms' spin on three O and one Tl, it has 2 O at 1.27 Å and 1 Tl at 2.18 Å, where O had 4 Li at 1.84 to 2.02 Å and 1 Tl at 2.09 Å (of which 4 Li are now 2.33 to 2.96 Å away), and lies 0.9 Å off the site, and one O atom has moved 2.4 Å towards the defect's site. At a charge of +2, it has 2 O at 1.27 Å and 1 Tl at 2.23 Å, where O had 4 Li at 1.84 to 2.02 Å and 1 Tl at 2.09 Å (of which 4 Li are now 2.29 to 2.94 Å away), and lies 1.0 Å off the site, and one O atom has moved 2.3 Å towards the defect's site. At a charge of +4, it has 2 O at 1.26 Å, where O had 4 Li at 1.84 to 2.02 Å and 1 Tl at 2.09 Å (of which 4 Li are now 2.57 to 4.12 Å away and 1 Tl is now 2.42 Å away), and lies 1.9 Å off the site, and one Tl atom has moved 1.3 Å away from the defect's site.", "Formation energy, not settled: 5.74 eV with the Fermi level in mid-gap (0.22 eV at the valence-band top and 7.85 eV at the conduction-band bottom), under the conditions of growth that favour the defect most, with chemical potentials, counted from the elements at 0 K, of −3.50 eV for C and −1.35 eV for O, in equilibrium with solid Li₂O from the Materials Project, solid Tl₂O from the Materials Project and solid Li₂CO₃ from the Materials Project.", "At a charge of +4 the defect can capture an electron from the conduction-band bottom, which frees 2.13 eV. Its luminescence isn't settled, since its levels aren't, so these numbers are only for information. The atoms then move, by 7.4 amu^½ Å in mass-weighted distance, and give 1.23 eV to phonons, so the emission peaks at 0.90 eV. Of that relaxation, 0.27 eV is the correction for the cell's size, mostly for the ions' polarisation beyond it. The motion and its forces are only those within the cell. By the forces that set off that motion, the phonons' mean energy is 34 meV, and so the Huang–Rhys factor is 36. That makes the band 0.48 eV wide at half its height in the cold, and 0.63 eV at 300 K. The two states' parabolas cross 0.16 eV up, which is the classical barrier to capture without light. Any error in HSE06's gap passes into these energies. This capture is at the level (+4/+3), 1.17 eV above the valence-band top and 2.13 eV below the conduction-band bottom. That isn't among the levels above, since the state at a charge of +3 misses being stable by 0.07 eV where it comes nearest. In that state, with one unpaired electron and 39% of the atoms' spin on one C, it has 2 O at 1.27 Å, where O had 4 Li at 1.84 to 2.02 Å and 1 Tl at 2.09 Å (of which 4 Li are now 2.44 to 4.43 Å away and 1 Tl is now 2.92 Å away), and lies 2.3 Å off the site, and one Tl atom has moved 1.7 Å towards the defect's site.", "At a charge of +4 at least one starting structure didn't settle, or rearranged the whole cell, and is left out. Not every starting structure settled in the search for a distortion that traps an electron at a charge of +2, so a lower state at a charge of +1 may have been missed.", "These further numbers aren't settled. At a charge of +1 the search for a trapped electron found one that is bound by 1.34 eV, but its level reached the gap's other edge, where this method can't follow it. The distortion that traps the electron costs 1.02 eV, so that its light would peak at 0.94 eV.", "No charge more positive than +4 was calculated, though it may reach one, so a level may be missing, and the formation energy too high. Only the nearest neighbours are listed, so longer bonds may be left out."]}, "run_times": {"this_property": ["Our DFT code, HSE06 single point with band energies (80 atoms, 12 k-points, bands at 2 k-points): 6.7 min on 32 vCPUs (Intel Xeon).", "Our DFT code, r²SCAN single point with band energies (80 atoms, 32 k-points, bands at 4 k-points): 31 s on 16 vCPUs (Intel Xeon).", "Our DFT code, r²SCAN DFPT Γ-point phonons, permittivity and Born charges with their ground state (80 atoms, 16 k-points, further k-points of its own for the field's response): 6.9 min on 16 vCPUs (Intel Xeon).", "pydefect, finite-size charge corrections, 36 runs: 2 to 6 s each on 4 vCPUs, summing to 2.2 min.", "Its runs, timed or not, include those on the perfect crystal, and any on an element, but not those behind its hull of competing phases."]}}